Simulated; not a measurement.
{"formula": "C2H6Te2", "space_group": "C2/c", "property": "electric field gradients and quadrupole couplings", "method": {"name": "r²SCAN+rVV10", "program": "dft", "known_error": "In our tests on 74 crystals, 83 quadrupole couplings of various elements lay typically 10% from the measured ones, and within 25% four times in five, though small ones can be far off."}, "notes": ["The gradients are for atoms at rest. Vzz is the tensor's principal value of largest size. A coupling is the size of eQVzz/h, for the isotope's tabulated quadrupole moment Q (Stone, IAEA, INDC(NDS)-0833, 2021). A site's number counts its element's sites in the structure's order.", "Spin–orbit coupling is left out, which can move the gradients at and beside Te. In our tests it moved some heavy elements' by next to nothing, and Bi's in Bi₂Se₃ by over half.", "Our tests had no ²H. Where water or a CH₃, NH₃ or NH₄ group turns, a measured coupling is an average, and can be far smaller."], "caution": "The crystal's structure or ground state is in some doubt; see the notes after the results.", "structure": {"cell": {"a": 12.349, "b": 8.473, "c": 5.535, "beta": 107.04}, "sites": [["C", "8f", 0.1326, 0.1471, 0.049], ["H", "8f", 0.0994, 0.1921, 0.8574], ["H", "8f", 0.089, 0.0404, 0.0776], ["H", "8f", 0.223, 0.123, 0.0915], ["Te", "8f", 0.116, 0.3262, 0.3136]], "relaxed_in": "r²SCAN+rVV10", "starting_structure": "a calculated one from the Open Quantum Materials Database"}, "values": {"sites": {"C": {"Vzz_1e21_V_per_m2": 2.14, "asymmetry": 0.08}, "H1": {"Vzz_1e21_V_per_m2": 2.84, "asymmetry": 0.01, "Vzz_axis": "towards a neighbouring C", "isotope": "2H", "quadrupole_coupling_size_MHz": 0.196, "highest_NQR_line_MHz": 0.147}, "H2": {"Vzz_1e21_V_per_m2": 2.89, "asymmetry": 0.01, "Vzz_axis": "towards a neighbouring C", "isotope": "2H", "quadrupole_coupling_size_MHz": 0.2, "highest_NQR_line_MHz": 0.15}, "H3": {"Vzz_1e21_V_per_m2": 2.81, "asymmetry": 0.0, "Vzz_axis": "towards a neighbouring C", "isotope": "2H", "quadrupole_coupling_size_MHz": 0.195, "highest_NQR_line_MHz": 0.146}, "Te": {"Vzz_1e21_V_per_m2": -83.5, "asymmetry": 0.42}}}, "ground_state": {"method": "r²SCAN+rVV10", "program": "dft", "energy_above_hull_meV_per_atom": 137, "magnetic_order": "none"}, "notes_on_the_results": {"notes": ["The remaining notes are on the crystal's structure and ground state.", "In our tests on crystals of molecules, so narrow a gap in r²SCAN+rVV10 was typically 25 to 40% narrower than HSE06's, which may itself be too narrow."]}, "run_times": {"this_property": ["r²SCAN+rVV10 single point with electric field gradients (20 atoms, 147 k-points): 8 s on 16 vCPUs (Intel Xeon)."]}}